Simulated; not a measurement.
{"formula": "Y3CoAl3Si2", "space_group": "P-62m", "property": "optical response and colour of a metal", "method": {"name": "r²SCAN", "program": "dft", "known_error": "In our tests on 21 metals, its reflectance near 633 nm missed the measured one by 4 percentage points in the median, but by 19 to 28 in copper, TiN and AuAl₂, and in an earlier test by 38 in VN."}, "notes": ["The spectrum is that of independent particles, without local fields or spin–orbit coupling. The free electrons' damping isn't calculated, but taken as 0.1 eV. The transitions between bands are smeared by 0.1 eV, and their lifetimes, which would smooth peaks and dips, are left out.", "A reflectance is a flat surface's at normal incidence, and the colour is that of its mirror reflection in daylight. They and ε are means over polarisations. The film is free-standing and has that mean ε, and the sunlight is AM1.5G. The sphere is far smaller than the wavelength, and a value for a range is a mean over photon energy.", "The lowest plasmon is taken as the first energy at which ε₁ rises through zero with an ε₂ under 2, or under 5 if that zero is sharp. The strongest peak of energy loss can lie far higher. Over 8 eV ε₁ often grazes zero, so the plasmon can be many eV wide, and another zero could have counted. Its energy hasn't been tested against measurement."], "structure": {"cell": {"a": 6.85, "c": 4.16}, "sites": [["Y", "3f", 0.405, 0, 0], ["Co", "1a", 0, 0, 0], ["Al", "3g", 0.7708, 0, 0.5], ["Si", "2d", "1/3", "2/3", 0.5]], "relaxed_in": "r²SCAN", "starting_structure": "a calculated one from the Open Quantum Materials Database"}, "values": {"unscreened_plasma_energy_of_free_electrons_eV": 2.81, "least_unscreened_plasma_energy_over_polarisations_eV": 2.61, "polarisation_of_plasmon_and_onset": "along c", "lowest_plasmon_eV": 15.19, "interband_onset_eV": null, "reflectance_percent": {"450 nm": 51, "550 nm": 51, "633 nm": 50, "650 nm": 51}, "permittivity_at_633_nm": {"ε1": 13, "ε2": 23}, "interband_ε2": {"0.5 eV": 12, "0.75 eV": 7.2, "1 eV": 17, "1.25 eV": 21, "1.5 eV": 20, "2 eV": 23, "3 eV": 19, "5 eV": 9.4}, "colour_CIELAB": {"L*": 76, "a*": 1, "b*": 0, "C*": 1}, "sunlight_absorbed_by_an_opaque_piece_percent": 50, "daylight_through_a_10_nm_film_percent": 20, "width_of_hyperbolic_range_eV": 0.0, "absorption_of_a_small_sphere_in_water_um2_per_um3": {"400 to 700 nm": 10, "700 to 1350 nm": 3.7}, "mean_interband_ε2_from_800_to_2500_nm": 15}, "ground_state": {"method": "r²SCAN", "program": "dft", "energy_above_hull_meV_per_atom": 0, "magnetic_order": "none"}, "notes_on_the_results": {"notes": ["The free electrons' plasma energy is 2.81 eV (2.6 across c and 3.2 along c). The plasmon is given for light polarised along c, where the crystal conducts best. That polarisation's ε₁ first rises through zero at 0.62 eV, but with an ε₂ of 7.1 that is too damped to count as a plasmon. The lowest zero that is sharp, or has little loss, is the plasmon at 15.19 eV.", "Up to 8 eV, the mean ε₂ of the transitions between bands has local peaks of 22 at 1.4 eV and 24 at 2.1 eV. For light polarised along c, the ε₂ of the transitions between bands is already over 1 at 0.3 eV, the lowest energy that is looked at, so no onset is given. A clear window, in which it stays under 1 just above the plasmon, is looked for only where the plasmon lies under 5 eV.", "At 633 nm, depending on the polarisation, it reflects 54% across c and 44% along c, a contrast of 10 points.", "Between 0.5 and 5 eV, a small sphere of it in water absorbs with its most prominent peak at 0.60 eV, where its cross-section for each volume is 5.8 μm² per μm³ and ε is −2.4 + 7.5i for the polarisation that absorbs most. By 5 eV that cross-section has risen further, to 56. The sphere's plasmon needs ε₁ near −3.5 and a small ε₂.", "From 3.44 eV to 3.74 eV, ε₁ is negative for one polarisation and positive for another, and that is the widest of several such stretches. But to count as hyperbolic it has to be larger in size than ε₂ in both, and no such range is 0.05 eV wide. Within that stretch it comes nearest at 3.66 eV, where ε is −3.3 + 20i across c and 2.6 + 17i along c."]}, "run_times": {"this_property": ["r²SCAN single point with independent-particle optics (9 atoms, 539 k-points, 70 empty bands): 10 min on 4 vCPUs (AMD EPYC)."]}}